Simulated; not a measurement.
{"formula": "LiBa2ReN4", "space_group": "P2_1/m", "property": "point defect", "of": {"defect": "interstitial N"}, "method": {"name": "HSE06 supercell at one k-point, with the atoms held where r²SCAN left them after a search in PBEsol, and corrected for its size", "program": "VASP 6.6.1, with our DFT code for the band gap and the permittivities, and pydefect 0.10.1 for the correction"}, "notes": ["Charges from +1 to −3 were calculated, in a supercell of 64 atoms whose images lie 10.1 Å apart. There, at one mean-value k-point, away from Γ, VASP relaxed 17 defect structures with PBEsol, and then, with r²SCAN, the best at each charge that the defect held. A relaxation stops, often at its first step in the second functional, once it is predicted to gain under 4 meV more in the first or 8 meV in the second, and that gain is counted. One that runs out of steps may have up to 50 meV left. The size correction (after Kumagai and Oba) uses a static permittivity of 12.5 to 14.1 by axis.", "VASP then ran HSE06 on four of the defect's structures and on the perfect cell, with the atoms held. Those are the states that were stable in r²SCAN or might become so, and the hybrid hasn't tested any other charge. The valence-band top is the perfect cell's highest level, moved by r²SCAN's step from its k-point to the true top, and the gap of 2.8 eV is HSE06's by our DFT code. These values leave out spin–orbit coupling, which hardly changes the ground state's gap.", "Each charge's spin was chosen at a k-point that splits degenerate levels, and in PBEsol unless another came close there, so a higher one may be the true one. Only its likeliest places were calculated, so a lower one may have been missed. Only the nearest neighbours are listed, so longer bonds may be left out.", "The remaining notes are on the crystal's structure and ground state.", "The gap in r²SCAN is typically 20 to 30% too narrow, by our tests."], "caution": "Some of these results are doubtful; see the notes after them.", "values": {"host_band_gap_eV": 2.82, "stable_charges": null, "transition_levels": [{"charges": "+1/0", "above_valence_band_eV": 1.32, "below_conduction_band_eV": 1.5}, {"charges": "0/-1", "above_valence_band_eV": 2.12, "below_conduction_band_eV": 0.7}]}, "structure": {"cell": {"a": 6.54, "b": 6.002, "c": 7.485, "beta": 109.71}, "sites": [["Li", "2e", 0.15, 0.25, 0.3644], ["Ba", "2e", 0.6912, 0.25, 0.4217], ["Ba", "2e", 0.7647, 0.25, 0.946], ["Re", "2e", 0.2073, 0.25, 0.7861], ["N", "2e", 0.3727, 0.25, 0.0337], ["N", "2e", 0.3793, 0.25, 0.6343], ["N", "4f", 0.032, 0.0077, 0.7347]], "relaxed_in": "r²SCAN", "starting_structure": "a calculated one from the Materials Project"}, "ground_state": {"method": "r²SCAN", "program": "our DFT code", "energy_above_hull_meV_per_atom": 0, "magnetic_order": "none"}, "notes_on_the_results": {"notes": ["The study in r²SCAN has these doubts. A separate search, for the crystal's doping limits, found this defect lower, with a formation energy at the valence-band top of 0.91 eV at a charge of +3 and 0.69 eV at +2. So which charges are stable isn't settled, nor is any level or energy that this undercuts. The hybrid ran only on its structures, so a level beside a charge of +3 and +2 isn't settled here either.", "As the Fermi level rises through the gap, the defect's charge seems to go from +1 to 0, then −1. (+1/0) lies 1.32 eV above the valence-band top and 1.50 eV below the conduction-band bottom. (0/−1) lies 2.12 eV above the valence-band top and 0.70 eV below the conduction-band bottom.", "Counting from the valence-band top, the study from r²SCAN's energies, in the same gap, has (+1/0) at 1.28 eV; (0/−1) at 2.17 eV.", "At a charge of −1, it has 1 N at 1.32 Å. At a charge of 0, with one unpaired electron and 82% of the atoms' spin on two N, it has 1 N at 1.34 Å. At a charge of +1, it has 1 N at 1.26 Å.", "At a charge of +1, HSE06 leaves a force of 1.8 eV/Å, net of any in the perfect cell, on an atom, so that state might gain up to some tenths of an eV by relaxing.", "HSE06 often makes so wide a gap too narrow, by a few tenths of an eV or, in the widest, by over 2 eV, so levels may lie further from one edge or both than is given, and one just inside the true gap may be missed."], "on_the_method": {"known_error": "This sort of defect wasn't checked systematically, but donors' levels deeper than 0.1 eV were 0.3 eV from measured ones on average, and anion vacancies' 0.5 eV."}}, "run_times": {"this_property": ["Our DFT code, r²SCAN single point (16 atoms, 36 k-points): 10 s on 4 vCPUs (AMD EPYC).", "Our DFT code, HSE06 single point with band energies (16 atoms, 36 k-points, bands at 2 k-points): 1.7 min on 16 vCPUs (AMD EPYC).", "Our DFT code, r²SCAN single point with band energies (16 atoms, 80 k-points, bands at 4 k-points): 13 s on 4 vCPUs (AMD EPYC).", "Our DFT code, r²SCAN DFPT Γ-point phonons, permittivity and Born charges with their ground state (16 atoms, 60 k-points, further k-points of its own for the field's response): 42 s on 16 vCPUs (AMD EPYC).", "pydefect, finite-size charge corrections, 27 runs: 2 to 4 s each on 4 vCPUs, summing to 59 s.", "Its runs, timed or not, include those on the perfect crystal, and the semilocal search for the defect's structures."]}}